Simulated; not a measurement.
{"formula": "Ge3N4", "space_group": "P31c", "property": "point defect", "of": {"defect": "interstitial Ge"}, "method": {"name": "r²SCAN supercell at one k-point, searched from several starting structures in PBEsol, relaxed in VASP, given its energies by single points in our DFT code, corrected for its size, and set against HSE06's band edges", "program": "VASP 6.6.1 for the supercells' structures, with our DFT code for their energies, our DFT code for the band edges and the permittivity, and pydefect 0.10.1 for the correction", "known_error": "This sort of defect wasn't checked systematically, but donors' levels deeper than 0.1 eV were 0.4 eV from measured ones on average, and anion vacancies' 0.6 eV; formation energies were 0.5 eV off for Schottky and Frenkel pairs, nearly all in halides, and a like calculation of neutral oxygen vacancies was 0.8 eV off. All those tests but the oxygen vacancies' had VASP's energies for the supercells, and not our DFT code's. The cells weren't relaxed again in our DFT code, which would usually change the energies only slightly. A capture's relaxation and emission peak are more sensitive to that."}, "notes": ["Charges from +4 to −2 were calculated, in a supercell of 84 atoms whose images lie 10.1 Å apart. There, at one mean-value k-point, away from Γ, VASP relaxed 30 defect structures with PBEsol, and then, with r²SCAN, the best at each charge that the defect held. A relaxation stops, often at its first step in the second functional, once it is predicted to gain under 4 meV more in the first or 8 meV in the second, and that gain is counted. One that runs out of steps may have up to 50 meV left. The size correction (after Kumagai and Oba) uses a static permittivity of 9.1 to 9.2 by axis.", "The remaining notes are on the crystal's structure and ground state.", "The gap in r²SCAN is typically 20 to 30% too narrow, by our tests."], "caution": "Some of these results are doubtful; see the notes after them.", "structure": {"cell": {"a": 8.215, "c": 5.94}, "sites": [["Ge", "6c", 0.0823, 0.5115, 0], ["Ge", "6c", 0.0859, 0.8326, 0.2963], ["N", "2a", 0, 0, 0.2972], ["N", "2b", "1/3", "2/3", 0.9391], ["N", "6c", 0.0032, 0.6835, 0.0428], ["N", "6c", 0.0447, 0.3884, 0.2722]], "relaxed_in": "r²SCAN", "starting_structure": "a calculated one from the Materials Project"}, "values": {"host_band_gap_eV": 3.8, "stable_charges": [2, 1, 0, -2], "transition_levels": [{"charges": "+2/+1", "above_valence_band_eV": 2.7, "below_conduction_band_eV": 1.1}, {"charges": "+1/0", "above_valence_band_eV": 3.13, "below_conduction_band_eV": 0.66}, {"charges": "0/-2", "above_valence_band_eV": 3.53, "below_conduction_band_eV": 0.27}], "formation_energy_with_fermi_level_at_valence_band_top_eV": {"+3": -1.08, "+2": -1.52, "+1": 1.18, "0": 4.31, "-1": 7.96, "-2": 11.37}, "formation_energy_with_fermi_level_in_mid_gap_eV": 2.28, "growth_for_these_energies": {"chemical_potentials_from_elements_at_0_K_eV": {"Ge": 0.0}, "in_equilibrium_with": ["elemental Ge"]}, "unpaired_electrons": {"+2": 0, "+1": 1, "0": 0, "-2": 0}, "capture_of_a_carrier": {"charge_before": 1, "captures": "hole", "zero_phonon_line_eV": 2.7, "relaxation_energy_eV": 0.89, "mean_phonon_energy_meV": 52, "huang_rhys_factor": 17.3, "classical_barrier_to_nonradiative_capture_eV": 0.91, "emission_peak_if_radiative_eV": 1.8, "emission_width_at_300_K_eV": 0.58}}, "ground_state": {"method": "r²SCAN", "program": "our DFT code", "energy_above_hull_meV_per_atom": 0, "magnetic_order": "none"}, "notes_on_the_results": {"notes": ["Aligned by the mean electrostatic potential, HSE06's valence-band top lies 0.63 eV below r²SCAN's, and its conduction-band bottom 0.32 eV above r²SCAN's, whose gap is 2.84 eV with the supercell's settings. Unless it is said below, a deep level stays put while those edges move, so its depth changes by that edge's shift.", "The formation energies and levels are from single points in our DFT code with r²SCAN, at the same k-point, on the structures that VASP relaxed: the perfect cell's and the defect's at charges of +4, +3, +2, +1, 0, −1 and −2. The elements' energies are our DFT code's too, as the chemical potentials are. The structures, the spins, the orbitals that decide which states count and the relaxation that follows a capture are VASP's. So are r²SCAN's own gap and band edges above, and the energy by which the perfect crystal traps a carrier, which therefore compares only roughly with the energies here.", "The level (0/−2) takes more than one electron at once (negative U), and there the charge −1 lies 0.12 eV higher.", "At a charge of +2, it has 1 N at 2.10 Å. At a charge of +1, with one unpaired electron and 57% of the atoms' spin on one Ge, it has 2 N at 2.09 to 2.38 Å. At a charge of 0, it has 2 N at 2.12 to 2.37 Å and 1 Ge at 2.52 Å. At a charge of −2, it has 1 N at 2.13 Å.", "By these energies the crystal can't form from N₂ at 1000 K and 1 bar (−1.03 eV for N), so the growth that needs the least of that gas is taken, whether or not it is the best.", "At a charge of +1 the defect can capture a hole from the valence-band top, which frees 2.70 eV. The atoms then move, by 3.3 amu^½ Å in mass-weighted distance, and give 0.89 eV to phonons, so the emission peaks at 1.80 eV. Of that relaxation, 0.23 eV is the correction for the cell's size, mostly for the ions' polarisation beyond it. The motion and its forces are only those within the cell. By the forces that set off that motion, the phonons' mean energy is 52 meV, and so the Huang–Rhys factor is 17. That makes the band 0.51 eV wide at half its height in the cold, and 0.58 eV at 300 K. The two states' parabolas cross 0.91 eV up, which is the classical barrier to capture without light. Any error in HSE06's gap passes into these energies. Stiff modes rule the phonons' mean energy, so the Huang–Rhys factor is a lower bound. The hole is taken from its band's edge, though by this method it first traps itself in this crystal, by perhaps 0.27 eV, which would lower the zero-phonon line by as much. In our tests in GaN, this method's emission peaks were 0.15 to 0.9 eV too low.", "That near the conduction-band bottom, and at so high a charge, (0/−2) may not lie in the gap at all, given the error of the correction for the cell's size.", "With the Fermi level at the valence-band top, the formation energy is −0.49 eV at a charge of +4. By these runs that charge is never stable, and in a larger cell the defect may not keep it.", "With the Fermi level less than 0.76 eV above the valence-band top its energy is below zero, so it would form until it had pushed the Fermi level back.", "The size correction reaches 2.2 eV, so the energy at a charge of +3 is less sure. The level (0/−2) lies inside r²SCAN's own conduction band, and would leave the gap if it moved with that edge to HSE06's. Each charge's spin was chosen at a k-point that splits degenerate levels, and in PBEsol unless another came close there, so a higher one may be the true one. Only its likeliest places were calculated, so a lower one may have been missed. Only the nearest neighbours are listed, so longer bonds may be left out. HSE06 often makes so wide a gap too narrow, by a few tenths of an eV or, in the widest, by over 2 eV, so levels may lie further from one edge or both than is given, and one just inside the true gap may be missed. The edges' error also passes into the formation energies of charged states, and of those with a shallow or localised carrier."]}, "run_times": {"this_property": ["Our DFT code, r²SCAN single point, 9 runs: from 20 s (28 atoms, 36 k-points) to 3.0 min (85 atoms, 1 k-point, spin-polarised, charged cell) on 4 vCPUs, summing to 14 min.", "Our DFT code, HSE06 single point with band energies (28 atoms, 36 k-points, bands at 1 k-point): 1.8 min on 16 vCPUs (AMD EPYC).", "Our DFT code, r²SCAN single point with band energies (28 atoms, 80 k-points, bands at 4 k-points): 23 s on 4 vCPUs (AMD EPYC).", "Our DFT code, r²SCAN DFPT Γ-point phonons, permittivity and Born charges with their ground state (28 atoms, 80 k-points, further k-points of its own for the field's response): 2.8 min on 16 vCPUs (AMD EPYC).", "pydefect, finite-size charge corrections, 34 runs: 2 to 3 s each on 4 vCPUs, summing to 80 s.", "Its runs, timed or not, include those on the perfect crystal, and any on an element, but not those behind its hull of competing phases."]}}